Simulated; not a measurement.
{"formula": "Ca2SnO2S2", "space_group": "C2/m", "property": "Seebeck coefficient against doping and temperature", "of": {"carriers": "holes"}, "method": {"name": "Boltzmann equation at a constant relaxation time, on HSE06's bands with spin–orbit coupling", "program": "The DFT code and BoltzTraP2 26.3.1", "known_error": "In our only tests with gaps over 1 eV in r²SCAN, on three oxides and TiCoSb, whose gaps reach 2.2 eV, it fell short of all 14 measured coefficients, typically by a third. Our tests had bands that were fitted to HSE06's levels at fewer k-points."}, "notes": ["Each mass is that of one parabolic band with as many holes and the same conductivity or Seebeck coefficient.", "While one sign of carrier conducts, the coefficient depends on how the relaxation time changes with energy, and not on its length. The second set of values has scattering in proportion to the density of states, which in doped crystals missed measurements by more, nearly always falling short, and sometimes had the wrong sign.", "Doping only moves the Fermi level in the static crystal's bands, which is crude at 10²¹ per cm³. Phonon drag and polarons are left out, and whether the crystal can be so doped or so heated isn't calculated.", "The remaining notes are on the crystal's structure and ground state.", "The gap in r²SCAN is typically 20 to 30% too narrow, by our tests."], "caution": "Some of these results are doubtful; see the notes after them.", "values": {"net_doping_per_cm3": [1e+18, 1e+19, 1e+20, 1e+21], "seebeck_coefficient_microvolt_per_K": {"300 K": [652, 454, 258, 91], "600 K": [739, 541, 344, 161], "900 K": [791, 593, 395, 205]}, "seebeck_coefficient_with_scattering_by_density_of_states_microvolt_per_K": {"300 K": [625, 426, 230, 54], "600 K": [688, 490, 292, 100], "900 K": [733, 534, 336, 143]}, "seebeck_coefficient_by_axis_microvolt_per_K": {"best conducting": {"300 K": [642, 444, 247, 75], "600 K": [719, 521, 324, 140], "900 K": [769, 570, 373, 182]}, "second": {"300 K": [677, 479, 284, 116], "600 K": [770, 572, 374, 184], "900 K": [817, 619, 421, 227]}, "third": {"300 K": [672, 474, 282, 134], "600 K": [814, 616, 420, 237], "900 K": [865, 667, 469, 271]}}, "conductivity_over_relaxation_time_1e18_per_ohm_m_s": {"300 K": [0.021, 0.21, 2.1, 20], "600 K": [0.019, 0.19, 1.9, 17], "900 K": [0.016, 0.16, 1.6, 14]}, "conductivity_over_relaxation_time_by_axis_1e18_per_ohm_m_s": {"best conducting": {"300 K": [0.045, 0.45, 4.4, 37], "600 K": [0.036, 0.36, 3.5, 30], "900 K": [0.027, 0.27, 2.7, 24]}, "second": {"300 K": [0.016, 0.16, 1.6, 21], "600 K": [0.018, 0.18, 1.9, 19], "900 K": [0.018, 0.18, 1.8, 17]}, "third": {"300 K": [0.0013, 0.013, 0.13, 1.7], "600 K": [0.0018, 0.018, 0.18, 2.1], "900 K": [0.0021, 0.021, 0.21, 2.3]}}, "fermi_level_below_the_valence_band_top_eV": {"300 K": [-0.14, -0.08, -0.01, 0.1], "600 K": [-0.32, -0.2, -0.08, 0.07], "900 K": [-0.54, -0.36, -0.18, 0.02]}, "conductivity_mass_in_electron_masses": {"300 K": [1.4, 1.4, 1.4, 1.4], "600 K": [1.5, 1.5, 1.5, 1.6], "900 K": [1.8, 1.8, 1.8, 2.0]}, "seebeck_mass_in_electron_masses": {"300 K": [3.4, 3.4, 3.4, 3.2], "600 K": [3.3, 3.3, 3.3, 3.4], "900 K": [3.3, 3.3, 3.3, 3.3]}, "highest_power_factor_over_relaxation_time_1e10_W_per_m_K2_s": {"300 K": 18, "600 K": 45, "900 K": 61}, "doping_at_that_power_factor_per_cm3": {"300 K": 4e+20, "600 K": 1e+21, "900 K": 1e+21}, "seebeck_coefficient_at_that_power_factor_microvolt_per_K": {"300 K": 141, "600 K": 161, "900 K": 205}, "gap_of_these_bands_eV": 3.41}, "structure": {"cell": {"a": 11.977, "b": 3.708, "c": 6.76, "beta": 122.36}, "sites": [["Ca", "4i", 0.1956, 0, 0.7405], ["Sn", "2a", 0, 0, 0], ["O", "4i", 0.1849, 0, 0.0724], ["S", "4i", 0.436, 0, 0.6849]], "relaxed_in": "r²SCAN", "starting_structure": "a calculated one from the Alexandria database"}, "ground_state": {"method": "r²SCAN", "program": "dft", "energy_above_hull_meV_per_atom": 64, "magnetic_order": "none"}, "notes_on_the_results": {"notes": ["HSE06's levels were calculated at every k-point. A rough fit to them, from r²SCAN's bands, served only to choose the first of those k-points.", "The bands have a gap of 3.41 eV, against a gap of 2.77 eV in r²SCAN with spin–orbit coupling.", "Within 0.3 eV of their top, the valence bands have maxima at the zone-boundary point k = (0.5, 0.5, 0) (one valley), at the zone-boundary point k = (1, 0, 0) (one valley, 0.06 eV lower) and at a point near k = (0.54, 0, −0.64) (2 valleys, 0.23 eV lower). Here k is in the reciprocal axes of the conventional cell. Valleys with a barrier of under 15 meV between them count as one. Where two bands cross, the interpolation can make the crossing look like a valley.", "The sums count the calculated bands' states within 1.2 eV of the band edges, with BoltzTraP2's limit on the Fermi function's argument (fd._FD_XMAX) set to 60. For the second set, our script finds the mean squared velocity at each energy in bins of 0.005 meV, on up to eight randomly shifted k-meshes.", "BoltzTraP2 interpolated the bands from 611 k-points that symmetry leaves distinct, and misses further points near the edges by about 1 meV. As a check, the sums were repeated with those further points in the interpolation, with other random shifts. That changes the given tables of Seebeck coefficients and conductivities by 1% or less, with a coefficient's size taken as at least 86 μV/K and at most 500.", "The values without an axis are for grains of all orientations side by side. In so low a symmetry the axes are the conductivity's principal ones, which are found anew at each doping and temperature. It can conduct under 5% as well along the third as it does at best, so the coefficient there is of little use.", "The highest power factor is sought among the dopings of 10¹⁷ to 10²¹ per cm³ that give the coefficient the carriers' own sign, and leave the Fermi level within 0.5 eV of the gap. At 600 and 900 K it is still rising at one of those limits."]}, "run_times": {"this_property": ["r²SCAN+SOC single point with band energies, 7 runs (7 atoms, 72 k-points): from 7 s (bands at 15 k-points) to 45 s (bands at 206 k-points) on 16 vCPUs (Intel Xeon), summing to 2.5 min.", "Gaussian-process model of a hybrid's correction to the bands, 4 runs: 2 to 3 s each on 4 vCPUs (AMD EPYC), summing to 10 s.", "HSE06+SOC single point with band energies, 3 runs (7 atoms, 45 k-points, light settings): from 56 s (bands at 20 k-points) to 60 s (bands at 28 k-points) on 16 vCPUs (Intel Xeon), summing to 2.9 min.", "HSE06+SOC single point with band energies, 5 runs (7 atoms, 45 k-points, light settings): from 62 s (bands at 26 k-points) to 11 min (bands at 212 k-points) on 16 vCPUs (Intel Xeon), summing to 28 min.", "BoltzTraP2, band interpolation and Boltzmann transport, 2 runs (7 atoms, 6 bands): 21 s (639 irreducible k-points) and 22 s (611 irreducible k-points) on 4 vCPUs (Intel Xeon).", "BoltzTraP2, band interpolation and search for valleys (7 atoms, 6 bands, 611 irreducible k-points): 8 s on 4 vCPUs (Intel Xeon).", "Together these used 9.0 vCPU-hours."]}}